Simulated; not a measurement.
{"material": "amorphous As₁₉Ge₁₁Se₇₀", "nominal_atomic_percent": {"As": 19.0, "Ge": 11.0, "Se": 70.0}, "how_its_cells_were_made": "A learned potential (a NEP) cooled 6 melts of about 100 atoms (starting temperature 1200 K) at 0.7 K/ps, under 0.3 GPa, and another, PET-MAD, annealed them. VASP, in r²SCAN+rVV10 without spin, then relaxed each glass's atoms and volume at 0 K. The melts were cooled under a load, which was chosen to bring six trial glasses near their measured densities. So fast a quench leaves more disorder than a real glass has, and the composition may really crystallise or unmix.", "cell": "Number 1 of 6. One cell's values scatter about the glass's.", "atoms_in_the_cell": {"As": 18, "Ge": 11, "Se": 68}, "structure": {"method": "A learned potential's quench, last relaxed in r²SCAN+rVV10 by our DFT code.", "cubic_cell_side_angstrom": 14.349, "positions_angstrom": {"As": [[0.21, 12.94, 2.16], [8.0, 12.11, 13.62], [8.56, 12.81, 3.42], [0.09, 12.77, 9.0], [2.85, 3.06, 12.32], [10.0, 4.95, 3.48], [2.49, 7.18, 3.74], [2.0, 10.66, 10.92], [11.09, 1.79, 13.87], [10.48, 8.73, 13.3], [7.51, 3.84, 6.01], [7.65, 13.96, 6.62], [11.89, 8.7, 5.43], [5.86, 9.45, 1.38], [5.38, 10.59, 9.4], [11.1, 5.34, 13.8], [12.43, 14.15, 6.96], [14.1, 7.25, 13.95]], "Ge": [[1.85, 3.95, 9.14], [2.99, 2.27, 1.26], [4.09, 0.26, 5.48], [9.31, 11.12, 6.36], [0.11, 6.01, 6.2], [3.85, 5.87, 0.82], [5.45, 5.3, 8.73], [3.36, 11.92, 3.14], [8.63, 7.19, 1.64], [11.66, 10.52, 8.9], [12.76, 10.76, 0.65]], "Se": [[9.56, 9.92, 11.4], [3.29, 5.8, 9.58], [13.31, 13.0, 0.07], [5.36, 4.95, 6.39], [10.69, 8.57, 9.83], [4.21, 1.86, 10.62], [9.88, 12.03, 8.46], [3.12, 9.81, 8.99], [7.85, 0.58, 4.43], [2.26, 12.25, 1.08], [3.29, 7.48, 5.99], [9.6, 8.78, 6.19], [1.88, 13.07, 10.56], [7.55, 8.8, 2.99], [10.45, 3.56, 12.35], [0.02, 4.11, 7.66], [8.51, 4.02, 8.2], [3.1, 2.35, 4.88], [8.27, 7.85, 13.73], [13.66, 10.77, 2.84], [6.19, 11.81, 0.88], [2.94, 1.89, 8.66], [5.49, 9.59, 11.59], [4.99, 13.6, 3.55], [13.37, 2.46, 14.31], [3.13, 7.98, 14.31], [10.82, 7.09, 2.58], [10.62, 1.94, 4.76], [1.76, 7.08, 12.64], [12.11, 6.46, 6.34], [0.98, 5.27, 4.12], [5.72, 5.39, 13.78], [8.32, 14.35, 0.14], [1.8, 1.44, 3.14], [10.0, 0.68, 10.44], [9.96, 13.84, 1.74], [5.88, 3.01, 13.83], [6.67, 3.42, 9.58], [11.39, 0.02, 12.21], [13.03, 10.2, 7.0], [13.57, 0.65, 8.9], [7.01, 11.66, 6.04], [10.47, 10.25, 0.83], [7.77, 0.67, 11.22], [5.63, 0.7, 7.26], [13.73, 0.54, 5.04], [1.7, 11.83, 4.88], [4.55, 6.08, 3.07], [6.61, 8.91, 8.15], [12.95, 11.63, 10.54], [5.35, 2.37, 1.65], [2.0, 4.41, 0.74], [4.46, 9.84, 3.34], [7.03, 12.81, 11.48], [1.14, 8.08, 6.73], [13.76, 9.55, 13.24], [6.83, 7.07, 9.58], [12.4, 4.21, 1.19], [10.54, 12.28, 4.68], [12.87, 6.04, 12.3], [3.92, 11.09, 12.41], [2.4, 1.06, 13.67], [10.75, 1.54, 7.06], [12.87, 2.67, 4.53], [8.7, 5.82, 5.32], [2.87, 12.92, 6.62], [0.77, 3.38, 11.17], [8.21, 4.86, 1.83]]}}, "density": {"method": "The volume that VASP's r²SCAN+rVV10 gave after the learned potential's quench.", "known_error": "It was about 4% under the measured density in 32 chalcogenide glasses and films.", "g_per_cm3": 4.22}, "thermal_conductivity": {"method": "Calculated by the harmonic theory of Allen and Feldman, in r²SCAN+rVV10 without spin, by our plane-wave PAW DFT code. That relaxed the cell's atoms again at its volume, to 0.003 eV/Å, and found its force constants by perturbation theory, at 300 eV and Γ. They were interpolated to 4×4×4 wavevectors, with the long-ranged forces of the Born charges. A mode's diffusivity sums its couplings to the others by the heat flux, and we gave that sum's delta function a Gaussian's standard deviation of 0.4 meV, which is four spacings of the lower half of the modes. The modes have Bose–Einstein statistics, and the structure is frozen at every temperature. Anharmonicity, the long free paths of sound waves, any electrons' heat and a film's interfaces are left out.", "known_error": "It usually reads low, and it failed its check on changes. For about 35 chalcogenide glasses and films at room temperature, it gave a median of about 0.75 of the measured value, and 0.6 to 1.15 for eight in ten. Most bulk selenides read about 0.7, as did Ge₂Sb₂Te₅, the best-measured film, while one laboratory's films and two Te-rich glasses mostly read high. It followed the changes among bulk Ge–Ga–Se glasses, but among like tellurides it did worse than assuming none. Other temperatures are unchecked, and many such glasses soften or crystallise below 600 K.", "at_300_k_w_per_m_k": 0.131, "along_x_y_and_z_at_300_k_w_per_m_k": [0.142, 0.123, 0.129], "by_temperature_w_per_m_k": {"100 K": 0.118, "150 K": 0.125, "200 K": 0.129, "250 K": 0.13, "300 K": 0.131, "400 K": 0.132, "500 K": 0.133, "600 K": 0.133}}, "dielectric_response": {"method": "Perturbation theory in r²SCAN+rVV10 by our DFT code, on one shifted k-point, with the ions' part from the harmonic modes at Γ. One soft mode can dominate that part in a cell.", "known_error": "These weren't checked against measurements, and defect levels in a quenched cell's gap can inflate them. In 99 chalcogenide cells the electronic constant was a median 6% above that of a method in VASP, and the static one 9%.", "electronic_dielectric_constant": 6.82, "static_dielectric_constant": 8.81, "mean_born_charges_e": {"As": 1.66, "Ge": 2.43, "Se": -0.83}}, "run_times": ["r²SCAN+rVV10 relaxation, perturbation theory with a field and Allen–Feldman sums in our DFT code (97 atoms): 1,298 s on 16 vCPUs (AMD EPYC)."]}